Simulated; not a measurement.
{"formula": "La12InSi5", "space_group": "Immm", "property": "orbital make-up of the electronic states", "method": {"name": "r²SCAN, with Löwdin's projections of the states", "program": "our DFT code", "known_error": "In our tests on 61 crystals, our DFT code and VASP agreed within 0.05 eV on a centre and 1 point on a share nine times in ten, but another choice of orbitals often changes a share by 10 to 60% of itself, and typically moves a centre by 0.1 eV, or by 0.3 for an early metal's d and 0.7 for a metal's p."}, "notes": ["Our DFT code projects the states on free atoms' orbitals, made orthogonal by Löwdin's method, and our own script averages over energy, so counts and shares are approximate.", "A shell's centre is the mean energy of the middle 80% of its filled states, over all its element's atoms, and its marks are the means around their 10% and 90% points. Its count includes its share of the bonds, so a formally empty shell has one too.", "Energies are from the Fermi level, and states are counted down to −12 eV, or −17 for La 5d, In 5s, In 5p and Si 3p. A shell may have gaps between its marks, so its centre is a mean and needn't be a level. Weight in a distant band can pull a mark far out, and the centre too.", "Densities of states are of both spins, and are converged to about 5%, except beside narrow peaks and in dips. Those at the Fermi level are averaged over about 0.1 eV, so beside a steep edge they take in its tail.", "The rest of the states lies in shells that aren't named, such as most elements' outer s, or in no orbital, as between the atoms. Most metals' empty p shells aren't projected on, so their neighbours' counts and shares take in part of that weight.", "The d shell of La is wide enough to take in part of the neighbours' states, so its weight in the filled states and at the Fermi level can be too high.", "The f shell of La is empty in the free atom, so its count is mixed in from other states, and its weight in the filled states and at the Fermi level depends much on the projection.", "These states are calculated without spin–orbit coupling, which would split In 5p."], "caution": "The crystal's structure or ground state is in some doubt; see the notes after the results.", "values": {"filled_shells": {"La 5d": {"electrons_per_atom": 2.2, "centre_eV": -1.42, "lower_mark_eV": -4.5, "upper_mark_eV": -0.3}, "La 4f": {"electrons_per_atom": 0.1, "centre_eV": -1.15, "lower_mark_eV": -3.4, "upper_mark_eV": -0.2}, "In 5s": {"electrons_per_atom": 1.2, "centre_eV": -5.11, "lower_mark_eV": -5.2, "upper_mark_eV": -4.1}, "In 5p": {"electrons_per_atom": 2.4, "centre_eV": -0.97, "lower_mark_eV": -2.2, "upper_mark_eV": -0.5}, "Si 3p": {"electrons_per_atom": 2.8, "centre_eV": -2.16, "lower_mark_eV": -3.9, "upper_mark_eV": -1.0}}, "states_at_the_fermi_level_per_eV_per_atom": 0.81, "mean_states_per_eV_per_atom_in_ranges_from_the_fermi_level": {"−1.5 to 0 eV": 0.87, "−0.3 to 0 eV": 0.71, "0 to 0.3 eV": 0.99, "0 to 1.5 eV": 1.31}, "shares_at_the_fermi_level_percent": {"La 5d": 79, "La 4f": 7, "Si 3p": 5, "In 5p": 2, "the rest": 8}, "states_at_the_fermi_level_per_eV_per_atom_of_its_element": {"La 5d": 0.97, "La 4f": 0.081, "In 5s": 0.007, "In 5p": 0.26, "Si 3p": 0.14}}, "structure": {"cell": {"a": 9.941, "b": 10.284, "c": 10.861}, "sites": [["La", "8l", 0, 0.1991, 0.2696], ["La", "8m", 0.2928, 0, 0.1813], ["La", "8n", 0.2342, 0.3201, 0], ["In", "2a", 0, 0, 0], ["Si", "2c", 0.5, 0.5, 0], ["Si", "4h", 0, 0.3815, 0.5], ["Si", "4j", 0.5, 0, 0.39]], "relaxed_in": "r²SCAN", "starting_structure": "a calculated one from the Alexandria database"}, "ground_state": {"method": "r²SCAN", "program": "our DFT code", "energy_above_hull_meV_per_atom": 22, "magnetic_order": "ferromagnetic", "kind_of_order_is_decided_in_this_method": false}, "notes_on_the_results": {"notes": ["Within 1.5 eV of the Fermi level the density of states, per eV and atom and averaged over about 0.1 eV, is highest (2.29) at the upper end of that range. Within 1.5 eV of the Fermi level it is lowest (0.68) at −0.20 eV.", "The remaining notes are on the crystal's structure and ground state.", "The magnetic order is undecided, since the lowest states are too close to rank with confidence. DFT often gives a metal weak moments that the real one lacks, so this one's may not be real."]}, "run_times": {"this_property": ["Our DFT code, r²SCAN single point with density of states, 2 runs (18 atoms, 9×9×9 k-mesh for the density of states, spin-polarised): 4.3 min (5×5×5 k-mesh) and 5.7 min (8×8×8 k-mesh) on 16 vCPUs (AMD EPYC)."]}}